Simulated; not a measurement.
{"formula": "Zn2SnO4", "space_group": "P4_122", "property": "a dopant's or impurity's charge states, levels and formation energy", "of": {"defect": "Pt on Zn's site", "site": ["Zn", "4a", 0, 0.225, 0]}, "series": ["Guests on Zn's site in Zn2SnO4 (P4_122)", "Pt on Zn's site in different crystals"], "results": {"r²SCAN": {"method": {"name": "r²SCAN supercell at one k-point, searched from several starting structures in PBEsol, corrected for its size, and set against HSE06's band edges", "program": "VASP 6.6.1 for the supercells and the alignment of the band edges, and our DFT code for the host's permittivities, gap in HSE06 and competing phases, with our own scripts for the search, the relaxations and the size correction", "known_error": "As it's run here, against 33 measured levels of 4d and 5d metals on a site (21 in Si or Ge), this method was 0.18 eV off on average, or 14% of the gap (35% at worst), and mostly too high, where guessing mid-gap is 26% off. Any that it didn't find in the gap (5) count as at its edge. That passed our mark. The tests of the method as it's run here weren't blind: the calculation, and our rules for which values count, were refined after results on those cases had been seen, though nothing was fitted to them. Formation energies were checked only for 8 interstitial 3d metals in Si, and were 0.43 eV (16%) from measured ones on average, and mostly too low.", "formation_energies": "They are VASP's, and aren't shifted to our DFT code's, since no repeat in that code gave one. Only one of the host's elements is set by our DFT code's formation energy of the host. VASP's PAW files here are lighter, and on 247 binary compounds such files' formation energies differed from our DFT code's by 2% on average, but by up to 0.6 eV an ion in oxides."}, "values": {"stable_charges": null, "transition_levels": null, "formation_energy_with_fermi_level_at_valence_band_top_eV": null, "formation_energy_with_fermi_level_in_mid_gap_eV": null}}, "HSE06": {"method": {"name": "HSE06 supercell at one k-point, with the atoms relaxed from where r²SCAN left them after a search in PBEsol, and corrected for its size", "program": "Our DFT code, after the semilocal runs in VASP 6.6.1, with our own scripts for the search, the relaxations and the size correction", "known_error": "As it's run here, against 33 measured levels of 4d and 5d metals on a site (21 in Si or Ge), this method was 0.12 eV off on average, or 10% of the gap (32% at worst), and mostly too high, where guessing mid-gap is 26% off. Any that it didn't find in the gap (6) count as at its edge. That passed our mark. The tests of the method as it's run here weren't blind: the calculation, and our rules for which values count, were refined after results on those cases had been seen, though nothing was fitted to them."}, "values": {"stable_charges": null, "transition_levels": null}}, "DD-RSH-CAM": {"method": {"name": "DD-RSH-CAM supercell at one k-point, with the atoms relaxed from where r²SCAN left them after a search in PBEsol, and corrected for its size", "program": "Our DFT code, after the semilocal runs in VASP 6.6.1, with our own scripts for the search, the relaxations and the size correction", "known_error": "As it's run here, against 31 measured levels of 4d and 5d metals on a site (21 in Si or Ge), this method was 0.17 eV off on average, or 13% of the gap (32% at worst), and mostly too high, where guessing mid-gap is 25% off. Any that it didn't find in the gap (6) count as at its edge. That passed our mark. It gave no value for 2 more. The tests of the method as it's run here weren't blind: the calculation, and our rules for which values count, were refined after results on those cases had been seen, though nothing was fitted to them."}, "values": {"stable_charges": null, "transition_levels": null}}}, "explaining_quantities": {"about": "These are for the first supercell, and the charges that came out stable, except those whose energy is only an estimate. Each functional relaxes from the last one's structure, and stops once it's predicted to gain under 8 meV more (16 in r²SCAN, after its first step), so distances may be a few hundredths of an Å off its own minimum, or still the last one's. One k-point can split bonds that should be equal, by as much as 6% for a soft centre in a narrow gap, and so a splitting of that size doesn't show a real distortion. A guest's move off its site may be false too. Orbitals are Kohn–Sham ones at the supercell's one k-point, which misses the band edges, and count from that functional's own valence-band top with no correction for the cell's charge, so they aren't transition levels. The nearest atoms needn't all be bonded.", "host_band_edges_on_r²SCAN's_structure_with_the_mean_potentials_aligned": {"r²SCAN": {"valence_band_top_eV": 0.0, "conduction_band_bottom_eV": 2.01}, "HSE06": {"valence_band_top_eV": -0.96, "conduction_band_bottom_eV": 2.31}}, "r²SCAN": {"moments_and_shares": "within VASP's atomic spheres", "nearest_atoms_of_the_replaced_atom_Å": {"O": [2.05, 2.05, 2.11, 2.11, 2.22, 2.22]}, "by_charge": {"+2": {"is_settled": false, "nearest_atoms_Å": {"O": [2.03, 2.03, 2.04, 2.04, 2.04, 2.05]}, "guest_off_its_site_Å": 0.12, "largest_move_of_a_host_atom_Å": 0.11, "the_cell's_moment_μB": 0, "highest_filled_orbital": {"eV": -0.07, "percent_on_the_guest": 0}, "lowest_empty_orbital": {"eV": 2.58, "percent_on_the_guest": 16}}, "+1": {"is_settled": false, "nearest_atoms_Å": {"O": [2.05, 2.06, 2.06, 2.07, 2.24, 2.3]}, "guest_off_its_site_Å": 0.12, "largest_move_of_a_host_atom_Å": 0.16, "percent_of_the_trapped_carrier_on_the_guest": 53}}}, "HSE06": {"moments_and_shares": "Hirshfeld's and Voronoi's, in our DFT code", "nearest_atoms_of_the_replaced_atom_Å": {"O": [2.05, 2.05, 2.11, 2.11, 2.22, 2.22]}, "by_charge": {"+2": {"is_settled": false, "nearest_atoms_Å": {"O": [2.0, 2.01, 2.02, 2.01, 2.02, 2.02]}, "guest_off_its_site_Å": 0.12, "largest_move_of_a_host_atom_Å": 0.12, "the_cell's_moment_μB": 0, "highest_filled_orbital": {"eV": -0.05, "percent_on_the_guest": 0}, "lowest_empty_orbital": {"eV": 3.91, "percent_on_the_guest": 1}}, "+1": {"is_settled": false, "nearest_atoms_Å": {"O": [2.03, 2.04, 2.04, 2.05, 2.27, 2.32]}, "guest_off_its_site_Å": 0.11, "largest_move_of_a_host_atom_Å": 0.18, "the_cell's_moment_μB": 1, "moment_on_the_guest_μB": 0.61, "highest_filled_orbital": {"eV": 1.72, "percent_on_the_guest": 45}, "lowest_empty_orbital": {"eV": 3.97, "percent_on_the_guest": 1}}, "0": {"is_settled": false, "nearest_atoms_Å": {"O": [2.04, 2.05, 2.05, 2.06, 2.67, 2.69]}, "guest_off_its_site_Å": 0.13, "largest_move_of_a_host_atom_Å": 0.57, "the_cell's_moment_μB": 0, "highest_filled_orbital": {"eV": 1.95, "percent_on_the_guest": 54}, "lowest_empty_orbital": {"eV": 4.03, "percent_on_the_guest": 1}}}}, "DD-RSH-CAM": {"moments_and_shares": "Hirshfeld's and Voronoi's, in our DFT code", "nearest_atoms_of_the_replaced_atom_Å": {"O": [2.05, 2.05, 2.12, 2.12, 2.22, 2.22]}, "by_charge": {"+2": {"is_settled": false, "nearest_atoms_Å": {"O": [1.99, 1.99, 2.0, 2.0, 2.01, 2.01]}, "guest_off_its_site_Å": 0.12, "largest_move_of_a_host_atom_Å": 0.14, "the_cell's_moment_μB": 0, "highest_filled_orbital": {"eV": -0.04, "percent_on_the_guest": 0}, "lowest_empty_orbital": {"eV": 5.4, "percent_on_the_guest": 1}}, "+1": {"is_settled": false, "nearest_atoms_Å": {"O": [2.02, 2.03, 2.04, 2.05, 2.26, 2.31]}, "guest_off_its_site_Å": 0.11, "the_cell's_moment_μB": 1, "moment_on_the_guest_μB": 0.64, "highest_filled_orbital": {"eV": 1.72, "percent_on_the_guest": 43}, "lowest_empty_orbital": {"eV": 5.46, "percent_on_the_guest": 1}}, "0": {"is_settled": false, "nearest_atoms_Å": {"O": [2.03, 2.05, 2.05, 2.06, 2.66, 2.67]}, "guest_off_its_site_Å": 0.12, "largest_move_of_a_host_atom_Å": 0.55, "the_cell's_moment_μB": 0, "highest_filled_orbital": {"eV": 2.23, "percent_on_the_guest": 56}, "lowest_empty_orbital": {"eV": 5.52, "percent_on_the_guest": 1}}}}}, "structure": {"host": {"relaxed_in": "r²SCAN", "relaxed_by": "our DFT code", "cell": {"a": 6.133, "c": 8.615}, "sites": [["Zn", "4a", 0, 0.225, 0], ["Zn", "4c", 0.2538, 0.2538, 0.375], ["Sn", "4b", 0.5, 0.2339, 0], ["O", "8d", 0.0103, 0.2554, 0.7561], ["O", "8d", 0.2574, 0.4776, 0.9901]], "starting_structure": "a calculated one from the Alexandria database"}, "defect_in_r²SCAN": {"supercell_vectors_Å": [[6.133, 6.133, -8.615], [6.133, -6.133, -8.615], [-6.133, 6.133, -8.615]], "the_16_nearest_atoms_from_the_guest_by_charge_Å": {"+2, not settled": [["O", 1.5, -1.36, -0.04], ["O", -1.5, -1.36, 0.04], ["O", -0.06, 0.06, 2.04], ["O", 0.06, 0.06, -2.04], ["O", -1.51, 1.38, 0.08], ["O", 1.51, 1.38, -0.08], ["Zn", -1.43, -1.51, 2.21], ["Zn", 1.43, -1.51, -2.21], ["Sn", -1.48, 1.59, 2.21], ["Sn", 1.48, 1.59, -2.21], ["Sn", -3.12, -0.07, 0.01], ["Sn", 3.13, -0.07, -0.01], ["O", -2.92, 0.08, 2.07], ["O", 2.92, 0.08, -2.07], ["Zn", -1.55, -3.09, -1.12], ["Zn", 1.55, -3.09, 1.12]], "+1, not settled": [["O", -1.53, -1.35, 0.04], ["O", 0.06, 0.06, -2.06], ["O", -0.08, 0.08, 2.06], ["O", 1.54, 1.38, -0.07], ["O", 1.66, -1.51, -0.07], ["O", -1.7, 1.54, 0.11], ["Zn", 1.42, -1.53, -2.15], ["Zn", -1.43, -1.49, 2.19], ["Sn", 1.47, 1.58, -2.19], ["Sn", -1.49, 1.61, 2.18], ["Sn", -3.12, -0.02, 0.02], ["Sn", 3.12, -0.1, -0.01], ["O", 2.93, 0.09, -2.07], ["Zn", -1.55, -3.05, -1.09], ["O", -2.93, 0.09, 2.08], ["Zn", 1.59, 0.08, 3.24]]}}}, "notes": {"on all the methods": ["Charges from +4 to 0 were calculated, in a supercell of 112 atoms whose images lie 12.2 Å apart. There, at one mean-value k-point, away from Γ, VASP relaxed 69 defect structures with PBEsol, and then, with r²SCAN, the best at each charge that the defect held. A relaxation stops, often at its first step in the second functional, once it is predicted to gain under 4 meV more in the first or 8 meV in the second (16 after its first step), and that gain is counted. One that runs out of steps may have up to 50 meV left. The size correction (after Kumagai and Oba) uses a static permittivity of 10.9. Each of two sites of Zn had its own search through the charges. The numbers here are for the site Zn1, on which the defect costs least in PBEsol at a charge of +2.", "The levels on the other site are only for information, and are from r²SCAN's energies, counted from HSE06's valence-band top. On Zn2 it costs 2.87 eV more in mid-gap, and has (+2/+1) at 1.40 eV; (+1/0) at 2.32 eV.", "Only the nearest neighbours are listed, so longer bonds may be left out.", "An element's sites are numbered in the order in which the structure lists them.", "Every value leaves out spin–orbit coupling, which in r²SCAN hardly changes the host's gap. It is strong in the 5d shell of Pt, so any level or spin that involves that shell is less sure.", "The host was relaxed with its symmetry kept. On a coarser k-mesh that both codes took, VASP's gap with the supercell's PAW files differs from our DFT code's in HSE06 by −0.052 eV (−1.6%), and in DD-RSH-CAM by −0.070 eV (−1.5%). The conduction-band bottom is set by our DFT code's gap, so depths below it from VASP's cells would change by as much against VASP's own.", "DD-RSH-CAM's share of exact exchange comes from the electronic permittivity in r²SCAN, and wasn't made self-consistent. Fitted to the screening in the random-phase approximation on r²SCAN's bands, its inverse range is 1.46 Å⁻¹.", "The search can miss a lower structure. In the quickest 59 settled defects of a random sample, twelve further random starting structures at each charge that they held lowered the least energy at some Fermi level by over 0.1 eV in 8, in r²SCAN's first supercell, and by up to 1.3 eV (26% of that gap). This record's search had no such random structures.", "To scale any error here, 0.1 eV is 3.1% of this crystal's gap in HSE06. The tests and other runs of ours that the methods' notes cite mostly used earlier builds of the programs."], "on r²SCAN": ["The band edges are HSE06's, by our DFT code, 3.3 eV apart, with the top placed by VASP. Aligned by the mean electrostatic potential, HSE06's valence-band top lies 0.96 eV below r²SCAN's, and its conduction-band bottom 0.30 eV above r²SCAN's, whose gap is 2.01 eV with the supercell's settings. Unless it is said below, a deep level stays put while those edges move, so its depth changes by that edge's shift.", "The defect's levels aren't settled, since at a charge of 0 a run didn't finish or didn't settle.", "The study goes on without counting those runs of the defect, so none of the numbers below is settled. As the Fermi level rises through the gap, the defect's charge goes from +2 to +1, then 0. (+2/+1) lies 2.12 eV above the valence-band top and 1.15 eV below the conduction-band bottom: its electron traps itself on a single Pt (one with 6 O neighbours). That comes from the closed shell's own orbital, counted from the band edge, which avoids the self-interaction that spreads such a carrier. This level moves with that edge, so HSE06's shift is no part of its depth. (+1/0) isn't settled: at a charge of 0, a state that holds its electron may be missing. It isn't known whether the defect can turn negative.", "At a charge of +2, it has 6 O at 2.04 Å, where Zn had 6 O at 2.05 to 2.21 Å. At a charge of +1 the defect has the trapped electron. 53% of its orbital is on one Pt, with 31% in all on two O nearby. The Pt's 6 bonds to O, of 2.04 Å, lengthen by between 0.02 and 0.25 Å.", "Formation energy, not settled: −0.11 eV with the Fermi level in mid-gap (−3.39 eV at the valence-band top and 1.98 eV or less at the conduction-band bottom), under the conditions of growth that favour the defect most, with chemical potentials, counted from the elements at 0 K, of 0.00 eV for Pt and −2.18 eV for Zn, in equilibrium with O₂ gas at 1000 K and 1 bar, elemental Pt and solid ZnO from the Materials Project. Where the energy is below zero, the defect would form until it had moved the Fermi level. These energies put the crystal 7 meV per atom above its competing phases of other formulas, which is within the functional's error, so it is taken as level with them, which narrows the chemical potentials' range or fixes them.", "At a charge of +1 the defect can capture a hole from the valence-band top, which frees 2.12 eV. Its luminescence isn't settled, since its levels aren't, so these numbers are only for information. The atoms then move, by 2.0 amu^½ Å in mass-weighted distance, and give 1.18 eV to phonons, so the emission peaks at 0.95 eV. Of that relaxation, 0.27 eV is the correction for the cell's size, mostly for the ions' polarisation beyond it. The motion and its forces are only those within the cell. By the forces that set off that motion, the phonons' mean energy is 50 meV, and so the Huang–Rhys factor is 24. That makes the band 0.57 eV wide at half its height in the cold, and 0.66 eV at 300 K. The two states' parabolas cross 0.19 eV up, which is the classical barrier to capture without light. Any error in HSE06's gap passes into these energies.", "At a charge of 0 at least one starting structure didn't settle, or moved atoms too far out for this cell, and is left out. Where Pt has a partly filled d or f shell, its levels are less sure, since r²SCAN misplaces such a shell.", "These further numbers aren't settled. By r²SCAN's own states, at +4, +2, +1 and 0, without the trapped one, (+1/0) lies 0.23 eV below the conduction-band bottom.", "The chemical potentials rest on energies at 0 K in r²SCAN, by our DFT code, of the elements, the host and any competing phases, each relaxed within its symmetry and searched for lower magnetic states in small cells. Those phases were picked from lists of known and predicted crystals by earlier calculations and learned potentials' estimates, so one may have been missed. Unmeasured cells that seem to be only the host with a little of the guest weren't counted."], "on HSE06": ["The defect's levels aren't settled, since at a charge of 0 a run didn't finish or didn't settle. The study goes on without counting those runs of the defect, so none of the numbers below is settled.", "Our DFT code then relaxed the perfect cell and five of the defect's structures in HSE06, on the same lattice. The perfect cell's atoms moved by up to 0.02 Å, which gained 0.13 eV, and the defect's structures were given the same moves beforehand. The valence-band top and the gap of 3.31 eV are HSE06's by our DFT code for the crystal's own cell, whose atoms were relaxed likewise, but on a k-mesh and with its symmetry kept. That widened the gap by 0.04 eV.", "At each structure's end our DFT code searched for a lower electronic state, with the net spin free. The atoms were held in that search, so it can miss a state that is lower only once they have moved. For the states that count it found none more than 0.03 eV lower.", "As the Fermi level rises through the gap, the defect's charge goes from +2 to +1, then 0. (+2/+1) lies 2.68 eV above the valence-band top and 0.63 eV below the conduction-band bottom. (+1/0) lies 3.00 eV above the valence-band top and 0.31 eV below the conduction-band bottom.", "Counting from the valence-band top, the study from r²SCAN's energies, in HSE06's gap of 3.27 eV on r²SCAN's structure, has (+2/+1) at 2.12 eV; (+1/0) not settled. That study's energy at a charge of +1 isn't plain r²SCAN's, whose self-interaction tends to spread a carrier. The trapped electron's energy is taken from its orbital, as calculated in the same structure without that carrier.", "At a charge of +2, it has 6 O at 2.01 Å, where Zn had 6 O at 2.05 to 2.21 Å. At a charge of +1, with one unpaired electron and 61% of the atoms' spin on one Pt, it has 6 O at 2.03 to 2.32 Å, where Zn had 6 O at 2.05 to 2.21 Å. At a charge of 0, it has 4 O at 2.05 Å, where Zn had 6 O at 2.05 to 2.21 Å (of which 2 O are now 2.67 to 2.69 Å away).", "The defect's own relaxation in HSE06 gained 0.12 eV at +4, 0.06 eV at +2, 0.02 eV at +1 and 0.05 eV at 0. With self-interaction taken out, the study in r²SCAN traps an electron 1.15 eV from the conduction-band bottom, at a charge of +1. Methods can differ by half an eV or more on such a carrier, even on one structure.", "At a charge of +1 the defect can capture a hole from the valence-band top, which frees 2.68 eV. Its luminescence isn't settled, since its levels aren't, so these numbers are only for information. Of that relaxation, 0.29 eV is the correction for the cell's size, mostly for the ions' polarisation beyond it. The motion and its forces are only those within the cell. By the forces that set off that motion, the phonons' mean energy is 51 meV, and so the Huang–Rhys factor is 32. That makes the band 0.68 eV wide at half its height in the cold, and 0.78 eV at 300 K. The two states' parabolas cross 0.17 eV up, which is the classical barrier to capture without light. Any error in HSE06's gap passes into these energies.", "At a charge of 0 at least one starting structure didn't settle, or moved atoms too far out for this cell, and is left out. Where Pt has a partly filled d or f shell, its levels are less sure, since its starting structures and spins come from semilocal functionals, and a hybrid too can misplace such a shell. No run was made at a negative charge, since the search stops where PBEsol shows no level of the defect's own for more electrons, so such a state isn't ruled out."], "on DD-RSH-CAM": ["The defect's levels aren't settled, since at a charge of 0 a run didn't finish or didn't settle. The study goes on without counting those runs of the defect, so none of the numbers below is settled.", "Our DFT code then relaxed the perfect cell and five of the defect's structures in DD-RSH-CAM, on the same lattice. The perfect cell's atoms moved by up to 0.04 Å, which gained 0.55 eV, and the defect's structures were given the same moves beforehand. The valence-band top and the gap of 4.78 eV are DD-RSH-CAM's by our DFT code for the crystal's own cell, whose atoms were relaxed likewise, but on a k-mesh and with its symmetry kept. That widened the gap by 0.08 eV. DD-RSH-CAM's share of exact exchange falls from 100% at short range to 24% at long range, which is the inverse of the crystal's electronic permittivity, and is half way between at 0.3 Å.", "At each structure's end our DFT code searched for a lower electronic state, with the net spin free. The atoms were held in that search, so it can miss a state that is lower only once they have moved. For the states that count it found none more than 0.03 eV lower.", "As the Fermi level rises through the gap, the defect's charge goes from +2 to +1, then 0. (+2/+1) lies 3.56 eV above the valence-band top and 1.22 eV below the conduction-band bottom. (+1/0) lies 4.03 eV above the valence-band top and 0.75 eV below the conduction-band bottom.", "Counting from the valence-band top, the study from r²SCAN's energies, in HSE06's gap of 3.3 eV, has (+2/+1) at 2.12 eV; (+1/0) not settled. That puts (+2/+1) 1.15 eV below HSE06's conduction-band bottom. That study's energy at a charge of +1 isn't plain r²SCAN's, whose self-interaction tends to spread a carrier. The trapped electron's energy is taken from its orbital, as calculated in the same structure without that carrier.", "At a charge of +2, it has 6 O at 2.00 Å, where Zn had 6 O at 2.05 to 2.21 Å. At a charge of +1, with one unpaired electron and 63% of the atoms' spin on one Pt, it has 6 O at 2.02 to 2.31 Å, where Zn had 6 O at 2.05 to 2.21 Å. At a charge of 0, it has 4 O at 2.05 Å, where Zn had 6 O at 2.05 to 2.21 Å (of which 2 O are now 2.67 Å away).", "The defect's own relaxation in DD-RSH-CAM gained 0.26 eV at +4, 0.11 eV at +2, 0.04 eV at +1 and 0.07 eV at 0. With self-interaction taken out, the study in r²SCAN traps an electron 1.15 eV from the conduction-band bottom, at a charge of +1. Methods can differ by half an eV or more on such a carrier, even on one structure.", "At a charge of +1 the defect can capture a hole from the valence-band top, which frees 3.56 eV. Its luminescence isn't settled, since its levels aren't, so these numbers are only for information. The atoms then move, by 2.3 amu^½ Å in mass-weighted distance, and give 1.79 eV to phonons, so the emission peaks at 1.77 eV. Of that relaxation, 0.31 eV is the correction for the cell's size, mostly for the ions' polarisation beyond it. The motion and its forces are only those within the cell. By the forces that set off that motion, the phonons' mean energy is 54 meV, and so the Huang–Rhys factor is 33. That makes the band 0.73 eV wide at half its height in the cold, and 0.83 eV at 300 K. The two states' parabolas cross 0.44 eV up, which is the classical barrier to capture without light. Any error in DD-RSH-CAM's gap passes into these energies.", "At a charge of 0 at least one starting structure didn't settle, or moved atoms too far out for this cell, and is left out. Where Pt has a partly filled d or f shell, its levels are less sure, since its starting structures and spins come from semilocal functionals, and a hybrid too can misplace such a shell. No run was made at a negative charge, since the search stops where PBEsol shows no level of the defect's own for more electrons, so such a state isn't ruled out."]}, "run_times": ["HSE06 single point, with a search for lower states, in our DFT code (112 atoms): 18 s on one H100.", "HSE06 relaxation, with a search for lower states, in our DFT code (112 atoms): 21 s on one H200.", "HSE06 band edges of the host in our DFT code (28 atoms): 30 s on 16 vCPUs (AMD EPYC).", "HSE06 relaxation of the host's own cell in our DFT code (28 atoms): 87 s on 8 vCPUs (AMD EPYC).", "HSE06 band edges of the host in our DFT code (28 atoms): 61 s on 8 vCPUs (AMD EPYC).", "HSE06 relaxation, with a search for lower states, in our DFT code, 5 runs (112 atoms): 682 to 1,217 s each on 16 vCPUs (AMD EPYC, Intel Xeon).", "DD-RSH-CAM single point, with a search for lower states, in our DFT code, 2 runs (112 atoms): 419 to 916 s each on 16 vCPUs (AMD EPYC, Intel Xeon).", "DD-RSH-CAM relaxation, with a search for lower states, in our DFT code, 6 runs (112 atoms): 544 to 6,316 s each on 16 vCPUs (AMD EPYC, Intel Xeon).", "DD-RSH-CAM band edges of the host in our DFT code (28 atoms): 41 s on 16 vCPUs (AMD EPYC).", "DD-RSH-CAM relaxation of the host's own cell in our DFT code (28 atoms): 169 s on 8 vCPUs (Intel Xeon).", "DD-RSH-CAM band edges of the host in our DFT code (28 atoms): 123 s on 8 vCPUs (AMD EPYC).", "HSE06 single point, with a search for lower states, in our DFT code (112 atoms): 494 s on 16 vCPUs (Intel Xeon)."]}